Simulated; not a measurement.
{"formula": "Ca4Zn3Ge", "space_group": "R-3m", "property": "Bader charges", "method": {"name": "r²SCAN, with Bader's analysis of the density", "program": "our DFT code", "known_error": "In our tests on over 100 crystals, our DFT code's and VASP's mean charges of an element differed by 0.01 e in the median, and by about 0.3 e at most, in perchlorates, where our DFT code's match a calculation with all the electrons."}, "notes": ["Sites are numbered by element in the order of the structure's list, and are given only where an element's atoms differ by 0.05 e or more.", "A Bader charge is not an oxidation state: in a salt it's usually smaller, and in an alloy it also counts how the atoms share the space.", "Our own script averages the atoms' charges, and gives any maximum of the density on a bond between two like atoms of a non-metal or metalloid to those atoms.", "Electrons between the atoms, as in an electride, count as an atom's unless the density has a maximum there."], "values": {"mean_charges_e": {"Ca": 1.31, "Zn": -1.11, "Ge": -1.89}, "charges_of_unlike_sites_e": {"Zn1": -1.25, "Zn2": -1.04}, "mean_basin_volumes_Å3": {"Ca": 15.0, "Zn": 31.3, "Ge": 38.6}}, "structure": {"cell": {"a": 5.131, "c": 25.344}, "sites": [["Ca", "6c", 0, 0, 0.1272], ["Ca", "6c", 0, 0, 0.3776], ["Zn", "3a", 0, 0, 0], ["Zn", "6c", 0, 0, 0.2564], ["Ge", "3b", 0, 0, 0.5]], "relaxed_in": "r²SCAN", "starting_structure": "a calculated one from the Alexandria database"}, "ground_state": {"method": "r²SCAN", "program": "our DFT code", "energy_above_hull_meV_per_atom": 99, "magnetic_order": "none"}, "run_times": {"this_property": ["Our DFT code, r²SCAN single point with Bader charges (8 atoms, 500 k-points): 21 s on 4 vCPUs (AMD EPYC)."]}}